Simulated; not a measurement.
{"material": "NiB on β-Ga₂O₃(010)", "family": "contacts to zinc oxide and gallium oxide", "design": {"semiconductor": "beta-Ga2O3", "face": "(010)", "contact": "NiB"}, "name": "NiB on β-Ga₂O₃(010)", "semiconductor": "beta-Ga2O3", "semiconductor_face": "(010)", "contact": "NiB", "contact_structure": "relaxed from COD 9008947", "contact_space_group": "Cmcm", "spin": "none, so any magnetic order is left out", "terminating_element": null, "segregated_element": null, "method": "Periodic cells of alternating semiconductor and contact, each with two interfaces and its own orientation of the contact, which takes the strain. The learned potential PET-MAD chose each cell's endings and arrangement. The DFT code then relaxed all but the semiconductor's middle in r²SCAN (PAW, 480 eV). A barrier joins r²SCAN's Fermi level to the bulk's HSE06 band edges through the electrostatic potential in that middle. It and the interface energy are means of the cell's two interfaces. The interface energy is against the bulk semiconductor and the strained contact, whose strain energy is the learned potential's, at the chemical potentials given, which are in the middle of any range that is left free, and against the pure element for any added atoms. That with no reservoir has each cell at the potentials that favour it least, of those that the two crystals allow. A relaxation has settled once its forces are under 0.12 eV/Å and the next step promises under 0.03 eV, or once they are under 0.35 eV/Å and two steps have gained under 0.03 eV.", "check_against_measurements": {"summary": "This method failed its comparison with measurements on such contacts. Against published electron barriers of 28 contacts on ZnO and β-Ga₂O₃, it was 0.57 eV off (root mean square), and 0.28 eV too low on average. The difference between two contacts was 0.75 eV off, which is worse than the 0.25 eV of predicting none, as it makes barriers vary with the metal far more than measured ones do. Compounds and interface energies are unchecked. That comparison came before the search was made to favour stoichiometric faces, and a rerun of most of its cases was still worse than predicting none. The calculated gaps of ZnO and β-Ga₂O₃ are only 2.50 and 4.19 eV, against a measured 3.35 (as quoted in Allen's thesis, University of Canterbury, 2008) and 4.88 (as quoted by Mock et al., Physical Review B 96, 245205, 2017), so hole barriers are probably too low. So these values are this method's, and aren't known to be a real contact's.", "properties": {}}, "notes": ["with one cell, the barrier is that of the arrangement found, and another search could give a different one", "every interface is clean and at 0 K; the search lets the outer 3 to 4 Å of each crystal mix, which for a reactive metal can take up most or all of the contact, as that may be only 11 Å thick", "the search is short and can miss the lowest arrangement, and the barriers have no image lowering or band bending", "the k-mesh is shifted to leave out the zone's centre, so states at a band's very edge aren't sampled; a negative barrier means that the Fermi level lies in the band, and its size is rough", "in choosing the cells, any more or less O than a stoichiometric face has was priced at whichever end of the semiconductor's range of chemical potentials favours it least"], "caution": "Some of these results are doubtful; see the notes after them.", "electron_barrier_eV": 0.35, "hole_barrier_eV": 3.84, "hse06_band_gap_eV": 4.19, "interface_energy_J_per_m2": 1.08, "interface_energy_with_no_reservoir_J_per_m2": 1.14, "values_are": "means over the cells", "cells_without_a_result": 0, "barrier_standard_error_eV": 0.27, "barrier_standard_error_is": "from the 0.27 eV by which such a contact's cells usually scatter", "chemical_potentials_against_the_elements_eV": {"Ga": -2.61, "O": -1.74, "Ni": -0.25, "B": -0.25}, "cells": [{"contact_face": "(110)", "contact_strains_percent": [0.9, -2.0], "area_angstrom2": 69.1, "formula": "B58Ga60Ni60O90", "electron_barrier_eV": 0.35, "hole_barrier_eV": 3.84, "interface_energy_J_per_m2": 1.08, "k_mesh": [6, 2, 1], "largest_force_eV_per_angstrom": 0.095, "relaxation_settled": true, "thickest_mixed_layer_angstrom": 0.0, "contact_atoms": 118, "contact_atoms_over_3.6_angstrom_from_the_semiconductors": 80, "structure_from_the_learned_potential": {"lattice_angstrom": [[5.808, 0.0, 0.0], [2.884, 11.902, 0.0], [-1.346, 1.552, 37.106]], "species": ["B", "B", "B", "B", "B", "B", "B", "B", "B", "B", "B", "B", "Ni", "Ni", "Ni", "Ni", "Ni", "Ni", "Ni", "Ni", "Ni", "Ni", "Ni", "Ni", "B", "B", "B", "B", "B", "O", "Ga", "Ga", "O", "O", "O", "Ga", "O", "Ga", "O", "O", "O", "O", "Ga", "O", "O", "Ga", "O", "Ga", "Ga", "O", "O", "Ga", "O", "O", "O", "Ga", "O", "Ga", "Ga", "Ga", "Ga", "Ga", "Ga", "O", "O", "O", "O", "O", "O", "Ga", "Ga", "Ga", "Ga", "O", "O", "O", "O", "O", "O", "Ga", "Ga", "Ga", "Ga", "O", "O", "O", "O", "O", "O", "Ga", "Ga", "Ga", "Ga", "O", "O", "O", "O", "O", "O", "Ga", "Ga", "Ga", "Ga", "O", "O", "O", "O", "O", "O", "Ga", "Ga", "Ga", "Ga", "O", "O", "O", "O", "O", "O", "Ga", "Ga", "Ga", "Ga", "O", "O", "O", "O", "O", "O", "Ga", "Ga", "Ga", "Ga", "O", "O", "O", "O", "O", "O", "Ga", "Ga", "Ga", "Ga", "O", "O", "O", "O", "O", "O", "Ga", "Ga", "O", "Ga", "O", "O", "O", "Ga", "O", "O", "Ga", "Ga", "O", "Ga", "O", "O", "O", "Ga", "O", "O", "O", "Ga", "O", "Ga", "O", "O", "O", "Ga", "Ga", "O", "B", "B", "B", "B", "B", "Ni", "Ni", "Ni", "Ni", "Ni", "Ni", "Ni", "Ni", "Ni", "Ni", "Ni", "Ni", "B", "B", "B", "B", "B", "B", "B", "B", "B", "B", "B", "B", "Ni", "Ni", "Ni", "Ni", "Ni", "Ni", "Ni", "Ni", "Ni", "Ni", "Ni", "Ni", "B", "B", "B", "B", "B", "B", "B", "B", "B", "B", "B", "B", "Ni", "Ni", "Ni", "Ni", "Ni", "Ni", "Ni", "Ni", "Ni", "Ni", "Ni", "Ni", "B", "B", "B", "B", "B", "B", "B", "B", "B", "B", "B", "B", "Ni", "Ni", "Ni", "Ni", "Ni", "Ni", "Ni", "Ni", "Ni", "Ni", "Ni", "Ni"], "cartesian_positions_angstrom": [[4.307, 1.056, -14.747], [1.396, 1.043, -14.714], [7.203, 8.982, -14.671], [4.288, 8.986, -14.667], [4.304, 5.011, -14.652], [1.396, 4.982, -14.575], [5.754, 9.944, -14.28], [2.842, 2.013, -14.283], [2.834, 9.937, -14.253], [5.752, 5.959, -14.227], [2.848, 5.969, -14.223], [5.76, 2.023, -14.257], [5.788, 11.889, -13.556], [8.59, 11.895, -13.55], [2.917, 3.964, -13.53], [5.691, 3.969, -13.493], [5.711, 7.948, -13.43], [2.887, 7.954, -13.42], [4.285, 1.985, -12.899], [4.309, 9.962, -12.868], [1.408, 1.847, -12.839], [7.193, 9.924, -12.798], [7.206, 6.077, -12.782], [4.295, 5.95, -12.722], [7.162, 11.883, -12.009], [1.426, 0.083, -12.005], [7.062, 8.017, -11.937], [4.177, 3.865, -11.925], [4.453, 8.014, -11.903], [4.301, 11.247, -10.908], [5.992, 5.148, -10.888], [2.868, 6.534, -10.865], [4.262, 0.183, -10.667], [4.369, 3.849, -10.597], [4.329, 8.059, -10.568], [1.338, 2.221, -10.591], [7.189, 7.914, -10.535], [7.333, 9.997, -10.513], [1.541, 4.037, -10.31], [5.768, 5.955, -9.191], [5.933, 9.811, -9.155], [2.753, 2.076, -9.133], [4.334, 10.748, -9.131], [2.936, 5.993, -9.124], [6.021, 1.849, -9.119], [4.348, 1.18, -9.104], [2.691, 9.977, -9.071], [5.698, 7.831, -9.05], [2.928, 4.086, -9.007], [4.413, 11.82, -7.649], [4.296, 0.069, -7.633], [5.792, 4.879, -7.663], [4.204, 3.952, -7.603], [7.105, 8.023, -7.613], [4.484, 7.979, -7.589], [2.893, 7.071, -7.623], [1.562, 3.885, -7.541], [1.382, 1.86, -7.56], [7.313, 10.038, -7.532], [4.346, 10.831, -6.073], [4.348, 1.072, -6.07], [2.975, 4.081, -6.044], [5.708, 7.821, -6.047], [2.739, 9.949, -6.079], [5.965, 1.929, -6.091], [5.93, 9.843, -6.092], [2.767, 2.054, -6.096], [2.855, 6.018, -6.11], [5.833, 5.896, -6.116], [5.802, 4.873, -4.557], [2.89, 7.029, -4.557], [7.328, 10.013, -4.557], [1.364, 1.888, -4.557], [4.192, 3.996, -4.557], [4.5, 7.906, -4.557], [1.58, 3.888, -4.557], [7.111, 8.013, -4.557], [4.309, 0.045, -4.557], [4.382, 11.857, -4.557], [4.339, 10.824, -3.038], [4.352, 1.078, -3.038], [2.982, 4.062, -3.038], [5.709, 7.839, -3.038], [2.729, 9.947, -3.038], [5.962, 1.955, -3.038], [5.926, 9.839, -3.038], [2.766, 2.062, -3.038], [2.847, 5.996, -3.038], [5.844, 5.906, -3.038], [5.802, 4.873, -1.519], [2.89, 7.029, -1.519], [7.328, 10.013, -1.519], [1.364, 1.888, -1.519], [4.192, 3.996, -1.519], [4.5, 7.906, -1.519], [1.58, 3.888, -1.519], [7.111, 8.013, -1.519], [4.309, 0.045, -1.519], [4.382, 11.857, -1.519], [4.339, 10.824, 0.0], [4.352, 1.078, 0.0], [2.982, 4.062, 0.0], [5.709, 7.839, 0.0], [2.729, 9.947, 0.0], [5.962, 1.955, 0.0], [5.926, 9.839, 0.0], [2.766, 2.062, 0.0], [2.847, 5.996, 0.0], [5.844, 5.906, 0.0], [5.802, 4.873, 1.519], [2.89, 7.029, 1.519], [7.328, 10.013, 1.519], [1.364, 1.888, 1.519], [4.192, 3.996, 1.519], [4.5, 7.906, 1.519], [1.58, 3.888, 1.519], [7.111, 8.013, 1.519], [4.309, 0.045, 1.519], [4.382, 11.857, 1.519], [4.339, 10.824, 3.038], [4.352, 1.078, 3.038], [2.982, 4.062, 3.038], [5.709, 7.839, 3.038], [2.729, 9.947, 3.038], [5.962, 1.955, 3.038], [5.926, 9.839, 3.038], [2.766, 2.062, 3.038], [2.847, 5.996, 3.038], [5.844, 5.906, 3.038], [5.802, 4.873, 4.557], [2.89, 7.029, 4.557], [7.328, 10.013, 4.557], [1.364, 1.888, 4.557], [4.192, 3.996, 4.557], [4.5, 7.906, 4.557], [1.58, 3.888, 4.557], [7.111, 8.013, 4.557], [4.309, 0.045, 4.557], [4.382, 11.857, 4.557], [4.343, 10.83, 6.07], [4.345, 1.071, 6.073], [2.983, 4.081, 6.047], [5.716, 7.821, 6.045], [2.726, 9.974, 6.091], [5.952, 1.953, 6.078], [5.925, 9.846, 6.097], [2.76, 2.059, 6.095], [2.863, 6.006, 6.115], [5.842, 5.883, 6.111], [1.376, 1.862, 7.534], [7.309, 10.044, 7.562], [7.128, 8.019, 7.541], [5.799, 4.83, 7.623], [4.208, 3.921, 7.588], [1.586, 3.875, 7.614], [4.486, 7.951, 7.602], [2.896, 7.024, 7.662], [4.4, 11.833, 7.634], [4.279, 0.085, 7.649], [5.761, 7.815, 9.006], [2.995, 4.072, 9.05], [6.0, 1.926, 9.072], [4.342, 10.723, 9.105], [2.668, 10.055, 9.121], [5.758, 5.909, 9.124], [5.936, 9.823, 9.134], [4.357, 1.154, 9.133], [2.759, 2.095, 9.158], [2.924, 5.947, 9.188], [7.152, 7.866, 10.303], [1.358, 1.912, 10.516], [1.51, 3.988, 10.539], [7.35, 9.68, 10.592], [4.369, 3.85, 10.567], [4.32, 8.051, 10.601], [4.437, 11.723, 10.666], [5.829, 5.373, 10.867], [2.7, 6.755, 10.882], [4.393, 0.662, 10.911], [4.245, 3.896, 11.902], [4.52, 8.043, 11.929], [1.642, 3.906, 11.943], [7.276, 11.824, 12.005], [1.538, 0.027, 12.006], [4.404, 5.957, 12.727], [1.494, 5.836, 12.779], [1.507, 1.984, 12.803], [7.297, 10.061, 12.84], [4.392, 1.947, 12.867], [4.415, 9.927, 12.899], [5.816, 3.957, 13.423], [2.992, 3.963, 13.434], [3.013, 7.942, 13.496], [5.786, 7.948, 13.528], [0.112, 0.015, 13.552], [2.914, 0.019, 13.559], [2.942, 9.89, 14.258], [5.852, 5.942, 14.222], [2.948, 5.954, 14.228], [5.865, 1.976, 14.251], [5.858, 9.898, 14.282], [2.947, 1.968, 14.279], [7.303, 6.932, 14.577], [4.397, 6.904, 14.655], [4.412, 2.928, 14.668], [1.498, 2.934, 14.671], [7.305, 10.872, 14.714], [4.393, 10.858, 14.75], [7.31, 8.836, 15.415], [4.394, 8.852, 15.489], [1.506, 0.909, 15.482], [1.507, 4.89, 15.382], [4.418, 0.914, 15.454], [4.404, 4.892, 15.398], [2.959, 2.909, 16.202], [5.861, 2.911, 16.203], [5.863, 6.862, 16.197], [5.86, 10.825, 16.244], [2.941, 6.862, 16.204], [2.934, 10.825, 16.245], [2.952, 4.849, 16.981], [5.858, 4.85, 16.976], [5.856, 8.796, 17.015], [2.962, 0.879, 17.01], [2.942, 8.797, 17.019], [5.862, 0.878, 17.012], [1.5, 5.784, 17.36], [4.404, 5.789, 17.36], [4.398, 9.741, 17.411], [1.508, 1.821, 17.39], [7.302, 9.73, 17.395], [4.411, 1.819, 17.387], [7.308, 7.714, 18.164], [4.405, 7.717, 18.159], [4.399, 11.683, 18.166], [1.507, 3.767, 18.139], [7.301, 11.683, 18.169], [4.41, 3.768, 18.137], [2.961, 1.784, 18.94], [5.866, 1.784, 18.937], [5.859, 5.753, 18.943], [5.852, 9.7, 18.967], [2.955, 5.75, 18.947], [2.949, 9.699, 18.97], [2.957, 3.726, 19.696], [5.861, 3.737, 19.711], [5.856, 7.682, 19.748], [5.847, 11.646, 19.716], [2.951, 7.678, 19.747], [2.944, 11.648, 19.719], [1.5, 4.671, 20.092], [4.413, 4.67, 20.088], [4.403, 8.618, 20.127], [1.508, 0.686, 20.096], [7.305, 8.617, 20.131], [4.418, 0.687, 20.095], [7.306, 6.604, 20.91], [4.417, 6.605, 20.903], [4.4, 10.558, 20.904], [1.498, 2.642, 20.862], [7.306, 10.556, 20.903], [4.425, 2.642, 20.863], [2.968, 0.657, 21.621], [5.865, 0.651, 21.651], [5.856, 4.633, 21.689], [5.853, 8.576, 21.725], [2.967, 4.614, 21.618], [2.956, 8.575, 21.708]]}, "structure_relaxed_in_r2scan": {"lattice_angstrom": [[5.808, 0.0, 0.0], [2.884, 11.902, 0.0], [-1.363, 1.643, 37.084]], "species": ["B", "B", "B", "B", "B", "B", "B", "B", "B", "B", "B", "B", "Ni", "Ni", "Ni", "Ni", "Ni", "Ni", "Ni", "Ni", "Ni", "Ni", "Ni", "Ni", "B", "B", "B", "B", "B", "O", "Ga", "Ga", "O", "O", "O", "Ga", "O", "Ga", "O", "O", "O", "O", "Ga", "O", "O", "Ga", "O", "Ga", "Ga", "O", "O", "Ga", "O", "O", "O", "Ga", "O", "Ga", "Ga", "Ga", "Ga", "Ga", "Ga", "O", "O", "O", "O", "O", "O", "Ga", "Ga", "Ga", "Ga", "O", "O", "O", "O", "O", "O", "Ga", "Ga", "Ga", "Ga", "O", "O", "O", "O", "O", "O", "Ga", "Ga", "Ga", "Ga", "O", "O", "O", "O", "O", "O", "Ga", "Ga", "Ga", "Ga", "O", "O", "O", "O", "O", "O", "Ga", "Ga", "Ga", "Ga", "O", "O", "O", "O", "O", "O", "Ga", "Ga", "Ga", "Ga", "O", "O", "O", "O", "O", "O", "Ga", "Ga", "Ga", "Ga", "O", "O", "O", "O", "O", "O", "Ga", "Ga", "Ga", "Ga", "O", "O", "O", "O", "O", "O", "Ga", "Ga", "O", "Ga", "O", "O", "O", "Ga", "O", "O", "Ga", "Ga", "O", "Ga", "O", "O", "O", "Ga", "O", "O", "O", "Ga", "O", "Ga", "O", "O", "O", "Ga", "Ga", "O", "B", "B", "B", "B", "B", "Ni", "Ni", "Ni", "Ni", "Ni", "Ni", "Ni", "Ni", "Ni", "Ni", "Ni", "Ni", "B", "B", "B", "B", "B", "B", "B", "B", "B", "B", "B", "B", "Ni", "Ni", "Ni", "Ni", "Ni", "Ni", "Ni", "Ni", "Ni", "Ni", "Ni", "Ni", "B", "B", "B", "B", "B", "B", "B", "B", "B", "B", "B", "B", "Ni", "Ni", "Ni", "Ni", "Ni", "Ni", "Ni", "Ni", "Ni", "Ni", "Ni", "Ni", "B", "B", "B", "B", "B", "B", "B", "B", "B", "B", "B", "B", "Ni", "Ni", "Ni", "Ni", "Ni", "Ni", "Ni", "Ni", "Ni", "Ni", "Ni", "Ni"], "cartesian_positions_angstrom": [[4.316, 1.034, -14.734], [1.4, 1.01, -14.68], [7.217, 8.952, -14.647], [4.293, 8.954, -14.685], [4.313, 4.979, -14.644], [1.402, 4.927, -14.541], [5.754, 9.922, -14.288], [2.862, 1.987, -14.271], [2.853, 9.91, -14.256], [5.76, 5.92, -14.227], [2.861, 5.914, -14.215], [5.754, 1.991, -14.25], [5.782, 11.877, -13.539], [8.602, 11.871, -13.533], [2.929, 3.933, -13.492], [5.69, 3.936, -13.452], [5.722, 7.945, -13.433], [2.897, 7.953, -13.39], [4.292, 1.974, -12.864], [4.328, 9.935, -12.857], [1.409, 1.82, -12.817], [7.186, 9.906, -12.786], [7.213, 6.074, -12.772], [4.318, 5.949, -12.71], [7.15, 11.852, -12.007], [1.431, 0.076, -11.988], [7.065, 8.017, -11.933], [4.159, 3.772, -11.889], [4.455, 8.054, -11.914], [4.289, 11.272, -10.866], [5.954, 5.168, -10.9], [2.885, 6.552, -10.872], [4.254, 0.144, -10.644], [4.308, 3.868, -10.549], [4.337, 8.055, -10.56], [1.285, 2.244, -10.612], [7.172, 7.904, -10.516], [7.372, 9.992, -10.514], [1.472, 4.049, -10.246], [5.754, 5.97, -9.17], [5.949, 9.817, -9.115], [2.734, 2.082, -9.09], [4.345, 10.755, -9.126], [2.92, 5.993, -9.113], [5.992, 1.87, -9.09], [4.328, 1.178, -9.123], [2.711, 9.96, -9.041], [5.688, 7.84, -9.078], [2.934, 4.084, -9.035], [4.406, 11.824, -7.631], [4.292, 0.068, -7.629], [5.798, 4.887, -7.673], [4.2, 3.974, -7.59], [7.1, 8.017, -7.582], [4.485, 7.972, -7.581], [2.891, 7.064, -7.629], [1.564, 3.894, -7.508], [1.375, 1.871, -7.577], [7.309, 10.036, -7.545], [4.342, 10.831, -6.082], [4.347, 1.071, -6.085], [2.977, 4.08, -6.069], [5.709, 7.82, -6.071], [2.73, 9.962, -6.063], [5.969, 1.917, -6.072], [5.93, 9.847, -6.067], [2.765, 2.052, -6.067], [2.857, 6.021, -6.096], [5.827, 5.895, -6.102], [5.802, 4.873, -4.557], [2.89, 7.029, -4.557], [7.328, 10.013, -4.557], [1.364, 1.888, -4.557], [4.192, 3.996, -4.557], [4.5, 7.906, -4.557], [1.58, 3.888, -4.557], [7.111, 8.013, -4.557], [4.309, 0.045, -4.557], [4.382, 11.857, -4.557], [4.339, 10.824, -3.038], [4.352, 1.078, -3.038], [2.982, 4.062, -3.038], [5.709, 7.839, -3.038], [2.729, 9.947, -3.038], [5.962, 1.955, -3.038], [5.926, 9.839, -3.038], [2.766, 2.062, -3.038], [2.847, 5.996, -3.038], [5.844, 5.906, -3.038], [5.802, 4.873, -1.519], [2.89, 7.029, -1.519], [7.328, 10.013, -1.519], [1.364, 1.888, -1.519], [4.192, 3.996, -1.519], [4.5, 7.906, -1.519], [1.58, 3.888, -1.519], [7.111, 8.013, -1.519], [4.309, 0.045, -1.519], [4.382, 11.857, -1.519], [4.339, 10.824, 0.0], [4.352, 1.078, 0.0], [2.982, 4.062, 0.0], [5.709, 7.839, 0.0], [2.729, 9.947, 0.0], [5.962, 1.955, 0.0], [5.926, 9.839, 0.0], [2.766, 2.062, 0.0], [2.847, 5.996, 0.0], [5.844, 5.906, 0.0], [5.802, 4.873, 1.519], [2.89, 7.029, 1.519], [7.328, 10.013, 1.519], [1.364, 1.888, 1.519], [4.192, 3.996, 1.519], [4.5, 7.906, 1.519], [1.58, 3.888, 1.519], [7.111, 8.013, 1.519], [4.309, 0.045, 1.519], [4.382, 11.857, 1.519], [4.339, 10.824, 3.038], [4.352, 1.078, 3.038], [2.982, 4.062, 3.038], [5.709, 7.839, 3.038], [2.729, 9.947, 3.038], [5.962, 1.955, 3.038], [5.926, 9.839, 3.038], [2.766, 2.062, 3.038], [2.847, 5.996, 3.038], [5.844, 5.906, 3.038], [5.802, 4.873, 4.557], [2.89, 7.029, 4.557], [7.328, 10.013, 4.557], [1.364, 1.888, 4.557], [4.192, 3.996, 4.557], [4.5, 7.906, 4.557], [1.58, 3.888, 4.557], [7.111, 8.013, 4.557], [4.309, 0.045, 4.557], [4.382, 11.857, 4.557], [4.346, 10.83, 6.084], [4.351, 1.069, 6.083], [2.984, 4.081, 6.072], [5.716, 7.82, 6.069], [2.724, 9.983, 6.072], [5.964, 1.938, 6.065], [5.928, 9.847, 6.068], [2.764, 2.054, 6.067], [2.866, 6.005, 6.102], [5.836, 5.879, 6.096], [1.386, 1.862, 7.546], [7.32, 10.027, 7.577], [7.13, 8.004, 7.507], [5.804, 4.834, 7.628], [4.21, 3.926, 7.58], [1.595, 3.881, 7.584], [4.495, 7.923, 7.593], [2.896, 7.01, 7.676], [4.404, 11.83, 7.63], [4.289, 0.074, 7.632], [5.762, 7.811, 9.037], [3.009, 4.055, 9.08], [5.987, 1.934, 9.044], [4.369, 10.718, 9.122], [2.705, 10.028, 9.089], [5.777, 5.903, 9.114], [5.963, 9.814, 9.091], [4.352, 1.14, 9.13], [2.749, 2.078, 9.116], [2.944, 5.925, 9.172], [7.226, 7.847, 10.246], [1.327, 1.9, 10.516], [1.527, 3.989, 10.519], [7.413, 9.651, 10.611], [4.364, 3.838, 10.561], [4.391, 8.023, 10.553], [4.446, 11.748, 10.645], [5.817, 5.341, 10.872], [2.742, 6.728, 10.903], [4.411, 0.621, 10.87], [4.247, 3.835, 11.916], [4.543, 8.113, 11.893], [1.636, 3.871, 11.937], [7.271, 11.811, 11.989], [1.551, 0.036, 12.009], [4.386, 5.937, 12.713], [1.49, 5.814, 12.775], [1.517, 1.98, 12.788], [7.294, 10.067, 12.818], [4.376, 1.951, 12.859], [4.412, 9.91, 12.868], [5.807, 3.932, 13.394], [2.981, 3.94, 13.435], [3.013, 7.948, 13.455], [5.776, 7.95, 13.496], [0.103, 0.013, 13.536], [2.921, 0.008, 13.541], [2.95, 9.891, 14.252], [5.843, 5.968, 14.219], [2.944, 5.963, 14.23], [5.851, 1.972, 14.259], [5.843, 9.895, 14.273], [2.95, 1.961, 14.29], [7.302, 6.954, 14.546], [4.391, 6.903, 14.648], [4.411, 2.928, 14.689], [1.487, 2.93, 14.651], [7.304, 10.872, 14.683], [4.389, 10.848, 14.738], [7.302, 8.838, 15.408], [4.385, 8.84, 15.48], [1.503, 0.895, 15.474], [1.486, 4.887, 15.355], [4.41, 0.905, 15.45], [4.407, 4.877, 15.401], [2.937, 2.929, 16.199], [5.864, 2.927, 16.208], [5.861, 6.871, 16.202], [5.857, 10.846, 16.236], [2.932, 6.869, 16.202], [2.929, 10.846, 16.236], [2.942, 4.865, 16.975], [5.855, 4.862, 16.976], [5.854, 8.814, 16.997], [2.958, 0.9, 17.006], [2.935, 8.814, 17.005], [5.856, 0.899, 17.004], [1.494, 5.794, 17.35], [4.396, 5.798, 17.356], [4.395, 9.757, 17.388], [1.501, 1.834, 17.387], [7.297, 9.751, 17.381], [4.405, 1.836, 17.382], [7.3, 7.738, 18.152], [4.395, 7.74, 18.141], [4.386, 11.7, 18.144], [1.501, 3.78, 18.138], [7.295, 11.699, 18.151], [4.396, 3.782, 18.127], [2.956, 1.819, 18.945], [5.855, 1.82, 18.938], [5.85, 5.781, 18.938], [5.841, 9.739, 18.952], [2.947, 5.779, 18.949], [2.946, 9.738, 18.962], [2.947, 3.762, 19.701], [5.853, 3.769, 19.708], [5.848, 7.725, 19.739], [5.841, 11.685, 19.702], [2.946, 7.722, 19.734], [2.937, 11.684, 19.707], [1.488, 4.706, 20.092], [4.407, 4.706, 20.084], [4.4, 8.655, 20.114], [1.501, 0.718, 20.083], [7.295, 8.658, 20.113], [4.41, 0.719, 20.085], [7.289, 6.65, 20.888], [4.41, 6.653, 20.887], [4.405, 10.592, 20.89], [1.485, 2.674, 20.852], [7.285, 10.594, 20.881], [4.412, 2.675, 20.852], [2.956, 0.725, 21.615], [5.855, 0.716, 21.637], [5.848, 4.684, 21.681], [5.856, 8.635, 21.735], [2.956, 4.683, 21.608], [2.934, 8.645, 21.688]]}}], "notes_on_the_results": {"notes": ["the search could add or remove atoms at the chemical potentials given, as if from a reservoir, and the interface energy includes what that gained; had the two crystals been their only source, with pure elements left over, the same cells would give 1.14 J/m², or less if those elements reacted in turn", "the valence edge is the highest level on the k-mesh, without spin–orbit coupling, so the gap and the hole barrier may be a little over this method's converged values"]}, "run_times": ["structure search with the learned potential PET-MAD, 3 runs (268 to 274 atoms): 1,221 to 1,515 s each on 16 vCPUs (AMD EPYC, Intel Xeon).", "r²SCAN relaxation (268 atoms): 558 s on 16 vCPUs (AMD EPYC).", "r²SCAN single point (268 atoms): 1,036 s on 16 vCPUs (AMD EPYC)."]}